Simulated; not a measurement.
{"formula": "MnCr2S4", "space_group": "Fd-3m", "property": "relaxed structure and ground state", "method": {"name": "r²SCAN+rVV10", "program": "dft", "in_general": "The crystal is relaxed with density functional theory in a plane-wave PAW code, using r²SCAN+rVV10, with spin. That is r²SCAN, a meta-GGA functional, with the nonlocal rVV10 term for dispersion forces. DFT starts from a learned potential's guess (PET-MAD or PET-OMat) where that lies near the starting structure, and from the starting structure too where the guess goes far. A few collinear magnetic orders are tried wherever a moment survives, and the relaxation keeps the starting symmetry unless such an order lowers it. All this is at 0 K, for perfectly ordered crystals, without zero-point energy, spin–orbit coupling or a Hubbard U."}, "values": {"volume_Å3_per_atom": 18.21, "density_g_per_cm3": 3.74, "formation_energy_eV_per_atom": -1.112, "cohesive_energy_eV_per_atom": 4.44, "band_gap_eV": 1.42, "least_direct_gap_eV": 1.46, "magnetic_order": "ferrimagnetic", "net_spin_moment_μB_per_formula_unit": 6.0, "largest_atomic_spin_moment_μB": 4.11}, "structure": {"origin_choice": 2, "cell": {"a": 10.065}, "sites": [["Mn", "8a", 0.125, 0.125, 0.125], ["Cr", "16d", 0.5, 0.5, 0.5], ["S", "32e", 0.261, 0.261, 0.261]], "relaxed_in": "r²SCAN+rVV10", "starting_structure": "a measured one from the Crystallography Open Database", "before_relaxation": {"space_group": "Fd-3m", "origin_choice": 2, "cell": {"a": 10.11}, "sites": [["Mn", "8a", 0.125, 0.125, 0.125], ["Cr", "16d", 0.5, 0.5, 0.5], ["S", "32e", 0.2613, 0.2613, 0.2613]]}}, "measured": ["Measured at an unlisted temperature: a = 10.110 Å (Raccah et al., Journal of Applied Physics, 1966; COD 9012044). The relaxed volume is 1.3% smaller. In the measured cell, the relaxed fractional coordinates put every atom within 0.01 Å of its measured place."], "notes_on_the_results": {"notes": ["Relaxed MnCr₂S₄: space group Fd-3m, 14 atoms in the primitive cell, 18.21 Å³ per atom, 3.74 g/cm³", "Neighbours: Mn has 4 S at 2.37 Å [MnS₄ tetrahedron]. Cr has 6 S at 2.41 Å [CrS₆ octahedron, angles 85 to 95°]. S has 1 Mn at 2.37 Å and 3 Cr at 2.41 Å. The shortest Cr–Cr distance is 3.56 Å.", "Formation energy: −1.112 eV per atom, from antiferromagnetic δ-Mn (space group Im-3m, lower in r²SCAN+rVV10 than its usual form), antiferromagnetic bcc Cr (space group Im-3m) and orthorhombic S₈ (space group Fddd).", "Magnetism: ferrimagnetic, with a net moment of 6.00 μB per formula unit (μ₀M = 0.549 T). Spins are parallel out to 3.56 Å, and opposed in half of the Cr–Mn pairs at 4.17 Å and in all of the Mn–Mn pairs at 4.36 Å. The moments within atomic spheres, whose radii are about 0.4 of each atom's shortest bond and so grow with it, are Mn 4.11 and −4.06; Cr 2.77; S −0.06 μB.", "This is the lowest state found from nine collinear starts. On the structure relaxed from parallel spins, rougher runs with fewer k-points give the states these energies in meV per Mn or Cr atom, by the share of pairs that are opposed: this order (none of Cr–Cr at 3.57 Å and half of Cr–Mn at 4.18 Å), −5.7; parallel, 0; Cr opposed to Mn (none of Cr–Cr at 3.57 Å and all of Cr–Mn at 4.18 Å), +1.9. With each relaxed and with the full k-points, this state lies 7.0 meV per Mn or Cr atom below parallel spins. The list leaves out further states, from +11.4 up.", "Band gap (r²SCAN+rVV10): 1.42 eV, indirect, from W to X. Both edges belong to the majority spin. The least direct gap within one spin is 1.46 eV, at X."]}, "run_times": {"this_calculation": ["r²SCAN+rVV10 single point, 12 runs (14 atoms, spin-polarised): from 6 s (3×3×3 k-mesh, light settings) to 15 s (6×6×6 k-mesh) on 4 vCPUs (AMD EPYC), summing to 1.8 min.", "r²SCAN+rVV10 single point (28 atoms, 16 k-points, spin-polarised, light settings): 12 s on 16 vCPUs (AMD EPYC).", "r²SCAN+rVV10 relaxation, 2 runs (14 atoms, 4×4×4 k-mesh, spin-polarised): 9 s (4 steps) and 13 s (5 steps) on 16 vCPUs.", "r²SCAN+rVV10 single point with band energies, 2 runs (14 atoms, 6×6×6 k-mesh, spin-polarised): 11 s (bands at 21 k-points) and 18 s (bands at 15 k-points) on 16 vCPUs.", "Together these used 24 vCPU-minutes."]}}